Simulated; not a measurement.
{"formula": "CaMn4O8", "space_group": "C2/m", "property": "magnetocrystalline anisotropy and orbital moments", "method": {"name": "r²SCAN with spin–orbit coupling, in the projected form, by second variation, without the spins' canting", "program": "dft", "known_error": "Our tests hardly cover such a crystal, and so don't give its error. r²SCAN has no unique form for spins that can tilt. On 60 random magnets with small cells, in the DFT code but with older PAW data and coarser k-meshes, the spin–orbit part in its multicollinear form, which we trust less, differed from the projected form's by a median of 21%, and had the other sign for 6."}, "notes": ["These values belong to the calculated collinear order, which may well not be the real one, and another order would have others.", "The anisotropy field is 2K/M, the magnetic hardness is √(K/μ₀M²), and the bound on the energy product is for a coercivity as large as that field.", "None of the insulators with first-row d³ or high-spin d⁵ ions that we set against measurement had a measured anisotropy over 0.3 meV per magnetic atom. Where the calculated one was larger, PBE and r²SCAN have differed by as much as a factor of two or three.", "The anisotropy is for 0 K, and includes the dipolar energy. We haven't tested the orbital moments against measurements.", "An element's sites are numbered as they come in the structure.", "The remaining notes are on the crystal's structure and ground state.", "In our tests on oxides, the gap in r²SCAN with a U missed measured ones by 0.5 eV on average, and was about as often too wide as too narrow.", "r²SCAN+U can choose the wrong magnetic order, or give one to a crystal that really has none."], "caution": "Some of these results are doubtful; see the notes after them.", "structure": {"cell": {"a": 10.62, "b": 5.68, "c": 7.36, "beta": 130.17}, "sites": [["Ca", "2a", 0, 0, 0], ["Mn", "4h", 0, 0.2516, 0.5], ["Mn", "4i", 0.2616, 0, 0.5206], ["O", "4i", 0.0238, 0, 0.3476], ["O", "4i", 0.4859, 0, 0.6629], ["O", "8j", 0.2235, 0.2387, 0.306]], "relaxed_in": "r²SCAN+U (U = 1.7 eV on Mn)", "starting_structure": "a calculated one from the Alexandria database"}, "values": {"anisotropy_constant_MJ_per_m3": 1.28, "anisotropy_energy_meV_per_magnetic_atom": 0.34, "easy_axis": "[1 0 0.93]", "direction_is_clear_of_the_known_error": null, "anisotropy_field_T": 3.3, "magnetic_hardness_parameter": 1.32, "bound_on_the_energy_product_kJ_per_m3": 184, "spin_magnetisation_T": 0.96, "orbital_moments_μB": {"spins along [1 0 0.93]": {"Mn1": -0.019, "Mn2": -0.013, "O2": 0.003, "O3": 0.003}, "spins along c": {"Mn1": -0.002, "Mn2": -0.013, "O2": 0.002, "O3": 0.002}}}, "ground_state": {"method": "r²SCAN+U", "program": "dft", "energy_above_hull_meV_per_atom": 38, "magnetic_order": "ferromagnetic", "kind_of_order_is_decided_in_this_method": false}, "notes_on_the_results": {"notes": ["These values may be far off, even in sign, since it is an insulator whose Mn has 4 of one spin's d orbitals, and none of the other's, over 80% full.", "Spin–orbit coupling is added to the collinear state by second variation. In r²SCAN the spin moments within atomic spheres are Mn1 3.29, Mn2 2.55, O3 0.09 μB. This calculation leaves out the U, so its moments and gap differ from the ground state's. Without spin–orbit coupling, and on a rough k-mesh, the gap is about 1.1 eV.", "The easiest direction comes out as [1 0 0.93]. Spins along c cost 0.338 meV per magnetic atom more, and along b, the hardest, 0.342. The barrier between the first two is K = 1.28 MJ/m³. In our tests on insulators semilocal functionals have missed by as much as this K, so which direction is easiest is in some doubt.", "In meV per magnetic atom, the energy along c less that along [1 0 0.93] is made of +0.324 from spin–orbit coupling in second variation and +0.014 from the dipolar fields between the atoms (without a sample's shape). Half the change in each element's spin–orbit energy is Ca +0.000, Mn +0.339, O −0.013. That splits what two elements cause together equally between them, and would add up to the first part if second order were exact.", "Orbital moments are means over a site's atoms, projected on orthogonalised (Löwdin) atomic orbitals, in second variation, and positive where parallel to the atom's spin.", "The dipolar part is summed over the spin density of the run without spin–orbit coupling. It leaves out each atom's field on itself, taking an atom to be all the points that lie nearest to it. With touching spheres as the atoms, it would be +0.024 meV per magnetic atom, in place of +0.014.", "In its projected form, r²SCAN sees the spin density only along the direction that is being tested, so a tilt of the spins away from that direction has no exchange field. Symmetry lets the spins cant when they lie along some of these directions. The projected form leaves out the energy of that canting, which can exceed the whole anisotropy, and reverse its sign. Second variation in the multicollinear form, which includes canting but can also give an ion a false anisotropy, above all one of spin ½, would make the whole energy along c less that along [1 0 0.93] +0.370 meV per magnetic atom, in place of +0.338.", "The finest k-mesh has 480 points, with a smearing of 0.05 eV. The directions are compared by their free energies at that smearing. The PAW data and the cutoff, of 594 eV, are the defaults of the DFT code.", "The remaining notes are on the crystal's structure and ground state.", "The magnetic order is undecided, since the lowest states are too close to rank with confidence.", "The gap depends on the order: in r²SCAN+U and on the same k-points, another state, with opposed spins and no net moment, has a gap that is 0.11 eV wider."]}, "run_times": {"this_property": ["r²SCAN single point (13 atoms, 60 k-points, spin-polarised): 27 s on 4 vCPUs (Intel Xeon).", "NumPy and SciPy, dipolar sum over the spin density: 13 s on 4 vCPUs (Intel Xeon).", "r²SCAN single point with force-theorem magnetic anisotropy, continued from the converged state, 2 runs (13 atoms, 60 k-points, 480-point k-mesh for the non-self-consistent bands, spin-polarised): 4.9 to 5.2 min each on 4 vCPUs (Intel Xeon).", "Together these used 43 vCPU-minutes."]}}